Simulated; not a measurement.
{"formula": "BaMn3As3", "space_group": "P6_3/m", "property": "altermagnetism and spin splitting", "method": {"name": "r²SCAN", "program": "dft", "known_error": "Its classing of a given order agreed with a second analysis for all 137 antiferromagnets in our tests, so it is as sure as the calculated order and structure."}, "notes": ["These values belong to the calculated collinear order, which may well not be the real one, and another order would have others.", "In the calculated order, spins are opposed in all of the Mn–Mn pairs at 2.79 Å and in none at 2.87 Å. The real crystal's pattern can be another.", "The remaining notes are on the crystal's structure and ground state.", "r²SCAN can give a metal moments that are too large, or that the real one lacks, and can choose the wrong order.", "r²SCAN's large moments on Mn made several metals' volumes over 5% too large in our tests."], "caution": "The crystal's structure or ground state is in some doubt; see the notes after the results.", "structure": {"cell": {"a": 8.919, "c": 4.495}, "sites": [["Ba", "2c", "1/3", "2/3", 0.25], ["Mn", "6h", 0.0397, 0.2024, 0.25], ["As", "6h", 0.3493, 0.2814, 0.25]], "relaxed_in": "r²SCAN", "starting_structure": "a calculated one from the Alexandria database"}, "values": {"is_altermagnet": false, "largest_spin_moment_within_a_sphere_μB": 3.43}, "ground_state": {"method": "r²SCAN", "program": "dft", "energy_above_hull_meV_per_atom": 108, "magnetic_order": "antiferromagnetic"}, "notes_on_the_results": {"notes": ["It isn't an altermagnet, since an inversion takes one spin's atoms to the other's, which makes the two spins' bands the same at every k-point. None of the orders that were searched is one.", "The remaining notes are on the crystal's structure and ground state.", "The ground state's bands, in r²SCAN, touch or overlap only slightly, and that functional can close a real gap."]}}